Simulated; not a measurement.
{"title": "A matched pair for the selective deposition of SiGe or Ge: GeH₄, with no inhibitor, on bare SiGe and on SiO₂", "precursor": "GeH₄ [germane]", "series": ["Selective deposition: GeH₄ [germane], with no inhibitor, on two surfaces. The first is each member in turn, and the second is amorphous SiO₂ with 4.1 OH per nm²", "Selective deposition: each precursor, with no inhibitor, on two surfaces. The first is bare Si₀.₅Ge₀.₅(100), with buckled dimers (p(2×2)), and the second is amorphous SiO₂ with 4.1 OH per nm²"], "method": "Plane-wave PAW DFT, on periodic slabs. Learned potentials quenched any glass and proposed the poses and paths, and r²SCAN+rVV10 refined the lowest, so it gives the structures, bond lengths and charges. The other functionals' energies are single points on those structures, with hybrids only where the slab has a gap. A lower pose or path may exist, and only a few sorts of first reaction were searched.", "known_errors": "Such calculations failed our test of whether they predict a measured selectivity. A kinetic rule, which we fixed beforehand, turned their energies into a call of growth on one surface, on the other, or with no selectivity. It was right for 22 of 50 published cases (44%), where always saying “no selectivity” is right for 25. Of the 25 selective cases it got 6 and had 3 backwards, and it called 9 of the other 25 selective. Where all the functionals agreed it was right for 19 of 38. On 24 further cases it got 11, as does that same guess. This tests the slabs, the energies and that rule together, and says nothing of any one energy's accuracy. The simpler comparisons of rates that are given here weren't tested themselves, and neither they nor the methods' agreement should be read as a forecast of whether or where a film grows. Each surface is one small, ideal patch, which is taken to stay as it is. A rate is that of the most reactive site that was found, however scarce, so a face with few such sites can seem as reactive as one with many. Steps, grain boundaries, dirt, later reactions, the precursor's decomposition in the gas and the growth of nuclei are left out, so a ratio of first steps' rates isn't a film's selectivity. This method's transition states missed our check against measurements: r²SCAN+rVV10 put 18 of 19, mostly of small molecules on silicon and metals, lower against the gas than experiments do, and was off by 0.38 eV on average (76% of their mean size, or 3.7 decades in a rate at 250 °C), and rev-vdW-DF2 by 0.30 eV (59%). A second check judged r²SCAN+rVV10's mean errors by pass marks that we fixed beforehand. Its measurements are mostly of small molecules, and its desorptions mostly of weakly bound ones, near 200 K. The 55 free-energy barriers to desorption from metals were 22% off, mostly too high, which passes, but is no better than guessing one value for all (rev-vdW-DF2 was 30% off, mostly too low, and misses). Without Au and Ag r²SCAN+rVV10's error is 32%, which would miss. The 31 on bare oxides and graphite were 18% off, which passes (rev-vdW-DF2 was 29% off, and misses). The 20 prefactors of desorption were 1.5 decades off, mostly too high, which only just passes, but is no better than guessing one value for all. The 16 free-energy barriers to a first reaction on metals were 26% off, mostly too low, which misses (rev-vdW-DF2 was 26% off, mostly too low, and misses). The 14 free-energy barriers to a layer's decomposition on metals were 51% off, mostly too high, which misses, and is no better than guessing one value for all (rev-vdW-DF2 was 50% off, and misses). The worst was four times too high, in a perfect layer that left its fragments no free site, and 3 more layers gave no value. The 10 chances that a precursor reacts at a collision were 4.2 decades off, too high in 8, which misses, and is no better than guessing one value for all (rev-vdW-DF2 was 4.0 decades off, too high in 8, and misses). About half of those references are our estimates from the dose that saturates a face, whereas the calculation is for its best site. The 12 chances that H₂ or CH₄ reacts at a collision with a metal were 1.6 decades off, too high in 12, which passes (rev-vdW-DF2 was 1.0 decades off, too high in 10, and passes). The 43 full layers' densities were 27% off, which misses. On metals the outcome was right for 42 of 43 molecules that react on heating, and 18 of 27 that leave whole, which misses. Another 5 of its slowest cases hadn't ended. No rate was checked for a precursor of Mo, Ru or Hf, on a native oxide, or for any precursor on a layer. The SiO₂ slab isn't in its lowest form. The values here count from the slab as it was prepared, unless they say otherwise.", "definitions": "Energies are electronic ones, in eV, with no zero-point term. A binding energy, a top and a reaction energy count from the surface and the molecule apart, and are negative where they lie lower. A reaction's top is its highest saddle, or what stands in for one, and its products may lie higher still. Its barrier is that top above the whole molecule's bound state, as it's given. No barrier was searched between that state and the gas or a path's start, so the desorption barrier is taken as the binding's size. A reaction's values are those of the site where its path was followed, and its product may lie lower at another. A table of the fastest reaction's rates takes each method's own fastest at each temperature. A star marks what is bound to the surface, and ·H a molecule or ligand that has taken up a hydrogen.", "rates": {"about": "Rates are by transition-state theory, from each named method's energies on r²SCAN+rVV10's structures, with a value for each temperature. The spread is the range of the methods' logarithms. rev-vdW-DF2 and optB88-vdW are close kin, so their agreement shows little. Gases are ideal, with their translation, rigid rotation, symmetry number and spin. Calculated vibrations are r²SCAN+rVV10's harmonic ones, of the whole molecule and of the surface's light atoms that it engages. A small imaginary one counts as real, and any under 50 cm⁻¹ is raised to that. Estimated vibrations come from a rule of ours, which turns a gas's rigid motions into soft vibrations and is fitted to calculated ones, so their prefactors are only typical ones. On 919 calculated states, most of them outside that fit, it misses the free energy's thermal part by 12% on average (about 13-fold in a rate at 280 °C), and by far more with bulky ligands, so it's shifted to match a like calculated state where there is one. Every site is taken to cover 0.2 nm², to match the calculated one, to ignore its neighbours and to trap each molecule that strikes it while it's empty. Desorption follows from that by detailed balance. “At once” marks a constant over kT/h, about 10¹³ s⁻¹, where this theory fails and no spread is given. A reaction's rate is how fast an unreacted site is converted for good, if that were its only reaction. A product can fall back until its by-product leaves, or until a further step uses it up, which is assumed to take a second. Only the time that a site spends unreacted is counted, so a rate can exceed that step's. The rate includes the wait for a molecule, so it can't exceed the collisions, and methods that all reach that limit may still differ on the barrier. Tunnelling, other conformers and a weakly bound molecule's free gliding are left out, so the spread isn't the whole error. These are single steps on an ideal face, and not rates of growth.", "celsius": [400, 500, 600], "pressures_Pa": {"precursor": 10}}, "surfaces": {"bare SiGe": {"is": "bare Si₀.₅Ge₀.₅(100), with buckled dimers (p(2×2))", "note": "The alloy is one random arrangement, with each layer half Ge and every dimer Si–Ge, whereas Ge gathers at a real face.", "slab's_band_edges_from_the_vacuum_eV": {"r²SCAN+rVV10": {"highest_filled": -5.3, "lowest_empty": -4.73}, "HSE06-D3(BJ)": {"highest_filled": -5.44, "lowest_empty": -4.52}}}, "SiO₂": {"is": "amorphous SiO₂ with 4.1 OH per nm²", "note": "This is one patch of 1.5 nm² of one glass, whose sites differ from each other and from other patches'. It has strained small rings, and hollows about 5 Å deep.", "its_form_here": "These are the values of another form of the surface, 0.02 eV below the prepared one in r²SCAN+rVV10, to which it relaxed once a molecule was taken off.", "slab's_band_edges_from_the_vacuum_eV": {"r²SCAN+rVV10": {"highest_filled": -7.92, "lowest_empty": -1.73}, "HSE06-D3(BJ)": {"highest_filled": -8.86, "lowest_empty": -1.55}}}}, "precursor_on_the_clean_surfaces": {"bare SiGe": {"cell": "1.22 nm², 72 atoms before the gas, 2×2 k-points and 510 eV", "doubts": ["Scissions were searched for within a row of dimers. One across the trough between two rows is given only if a pose fell that way, and its top might be lower, as one molecule's was by 0.25 eV."], "whole_molecule": {"held_by": "one of its H, which bridges to the face's Si", "shortest_distances_Å": {"its H to the face's Si": 1.77}, "its_most_stretched_bond": "Ge–H, by 7%", "binding_energy_eV": {"r²SCAN+rVV10": -0.49, "rev-vdW-DF2": -0.37, "optB88-vdW": -0.43, "HSE06-D3(BJ)": -0.6, "spread": "0.23 eV (47%)"}, "vibrations": "calculated", "desorption": {"log10_prefactor_per_second_at_500_C": 14.4, "log10_rate_constant_per_second": {"r²SCAN+rVV10": [11.8, 12.1, 12.4], "rev-vdW-DF2": [12.6, 12.9, 13.0], "optB88-vdW": [12.2, 12.5, 12.7], "HSE06-D3(BJ)": [10.9, 11.4, 11.7], "spread": [1.5, 1.3]}}}, "fastest_reaction_by_r²SCAN+rVV10_at_500_C": {"equation": "GeH₄ → GeH₃* + H*", "doubts": ["Some of these results are doubtful; see the notes after them."], "sort": "scission of its Ge–H bond", "lengths_at_its_top_Å": {"Ge–H, parting": 1.79, "Ge–Ge, forming": 3.01, "H–Si, forming": 1.69}, "barrier_eV": {"r²SCAN+rVV10": 0.45, "rev-vdW-DF2": 0.39, "optB88-vdW": 0.39, "HSE06-D3(BJ)": 0.54, "spread": "0.15 eV (33%)"}, "top_eV": {"r²SCAN+rVV10": -0.04, "rev-vdW-DF2": 0.02, "optB88-vdW": -0.04, "HSE06-D3(BJ)": -0.07, "spread": "0.09 eV"}, "reaction_energy_eV": {"r²SCAN+rVV10": -1.81, "rev-vdW-DF2": -1.51, "optB88-vdW": -1.59, "HSE06-D3(BJ)": -1.84, "spread": "0.33 eV (18%)"}, "vibrations": "calculated", "log10_prefactor_per_second_at_500_C": 12.4, "notes_on_the_results": {"doubts": ["By r²SCAN+rVV10 at 500 °C its product mostly falls back, so its rate rests on the assumed further step, and would be higher if that is quicker."]}}}, "SiO₂": {"cell": "1.45 nm², 101 atoms before the gas, 1×1 k-points and 540 eV", "whole_molecule": {"held_by": "no bond or hydrogen bond, going by distances", "shortest_distances_Å": {"its Ge to the face's O": 3.25}, "bader_charge_of_the_bound_molecule_e": 0.02, "binding_energy_eV": {"r²SCAN+rVV10": -0.32, "rev-vdW-DF2": -0.29, "optB88-vdW": -0.42, "HSE06-D3(BJ)": -0.41, "ωB97M-V": -0.36, "spread": "0.13 eV (41%)"}, "vibrations": "calculated", "desorption": {"log10_prefactor_per_second_at_500_C": 13.8, "log10_rate_constant_per_second": {"r²SCAN+rVV10": [12.7, 12.8, 12.9], "rev-vdW-DF2": [12.9, 13.0, 13.1], "optB88-vdW": [11.9, 12.1, 12.3], "HSE06-D3(BJ)": [12.0, 12.2, 12.4], "ωB97M-V": [12.3, 12.5, 12.7], "spread": [1.0, 0.9, 0.8]}}}, "fastest_reaction_by_r²SCAN+rVV10_at_500_C": {"equation": "O–H* + GeH₄ → O–GeH₃* + H₂", "sort": "exchange of its H with the face's O–H", "lengths_at_its_top_Å": {"O–H, parting": 1.84, "Ge–H, parting": 2.18, "H–H, forming": 0.78, "Ge–O, forming": 2.75}, "barrier_eV": {"rev-vdW-DF2": 1.58, "optB88-vdW": 1.61, "HSE06-D3(BJ)": 1.82, "ωB97M-V": 1.8}, "top_eV": {"r²SCAN+rVV10": 1.38, "rev-vdW-DF2": 1.29, "optB88-vdW": 1.19, "HSE06-D3(BJ)": 1.41, "ωB97M-V": 1.44, "spread": "0.25 eV (18%)"}, "reaction_energy_with_the_by_product_in_the_gas_eV": {"r²SCAN+rVV10": -0.23, "rev-vdW-DF2": -0.19, "optB88-vdW": -0.32, "HSE06-D3(BJ)": -0.18, "ωB97M-V": -0.24, "spread": "0.14 eV (61%)"}, "desorption_barrier_of_the_by_product_eV": {"r²SCAN+rVV10": 0.06, "rev-vdW-DF2": 0.05, "optB88-vdW": 0.08, "HSE06-D3(BJ)": 0.07, "ωB97M-V": 0.07, "spread": "0.03 eV"}, "vibrations": "calculated", "log10_prefactor_per_second_at_500_C": 11.3}, "other_reactions": [{"equation": "GeH₄ → GeH₃* + H*, with the H going to the face's O, opening one of the face's Si–O bonds", "r²SCAN+rVV10": {"top_eV": 2.11, "reaction_energy_eV": 0.47}, "notes_on_the_results": {"doubts": ["At 500 °C its product mostly falls back."]}}]}}, "comparison": {"about": "These are calculated steps on ideal slabs, and no forecast of whether or where a film grows, even where the methods agree. A rule that we built on such steps called 22 of 50 published cases of selective deposition rightly (44%), where always saying “no selectivity” gets 25. What follows comes from the same states as the rates above. The precursor's uptake is how often an empty site gains it for at least a second. Where the bound molecule stays that long, every collision is assumed to count, less any that a calculated saddle before that state turns back. Otherwise it's the collisions times the chance of its likeliest reaction that leaves its central atom there. It has a range where a product can fall back or carry that atom off, or where the whole molecule, if it ignored its neighbours, would fill most sites but leaves within a second, as the further step that uses that state up takes a second or no time. Where r²SCAN+rVV10 has a by-product leave within that second, its calculated exit is the further step, and gives no range.", "log10_of_the_precursor's_uptake_on_bare SiGe_over_that_on_SiO₂": {"r²SCAN+rVV10": [11.1, "8.6 to 9.9", "6.2 to 8.8"], "rev-vdW-DF2": ["8.7 to 10.1", "6.0 to 8.9", "4.0 to 7.9"], "optB88-vdW": ["8.5 to 9.8", "5.8 to 8.6", "3.8 to 7.7"], "HSE06-D3(BJ)": [11.5, "9.0 to 10.2", "6.6 to 9.1"], "spread": [3.0, 3.2, 2.8]}, "at_500_C": "By r²SCAN+rVV10, on bare SiGe the precursor is taken up by reacting (GeH₄ → GeH₃* + H*), at about 10^1 s⁻¹, or at about 10^2 s⁻¹ if that product, which can fall back, is used up at once. On bare SiGe that reaction may have an easier way than the one that is given, so the rate may be too low. On SiO₂ the precursor is taken up by reacting (O–H* + GeH₄ → O–GeH₃* + H₂), at about 10^-8 s⁻¹. Its calculated uptake is at least tenfold faster on bare SiGe by all 4 methods."}, "run_times": {"about": "Measured hours of all the calculations that this pair draws on, most of which other records share. A card is a GPU.", "programs": ["dft", "dft", "PET-MAD-S 1.6.0", "simple-dftd3 1.7"], "r²SCAN+rVV10": {"core_hours": 65.8}, "rev-vdW-DF2": {"core_hours": 5.05}, "optB88-vdW": {"core_hours": 6.77}, "HSE06-D3(BJ)": {"core_hours": 28.39}, "ωB97M-V": {"core_hours": 27.6, "card_hours": 0.01}, "searches, and other runs": {"core_hours": 60.25, "card_hours": 0.05}}}